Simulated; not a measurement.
{"formula": "NH4Al(CO3)(OH)2", "space_group": "Pnma", "property": "lattice thermal conductivity", "of": {"temperature_K": 300}, "method": {"name": "the phonons' Boltzmann equation with three-phonon, four-phonon and isotope scattering, and wave-like tunnelling between branches, on forces from r²SCAN+rVV10", "program": "The DFT code, phono3py 4.13 and FourPhonon 1.3, with our own scripts for the force constants", "known_error": "In our tests near 300 K, some in PBEsol, crystals that were too anharmonic for this method or had imaginary modes came out at 0.3 to 4 times the measured value."}, "notes": ["The crystal is taken as perfectly ordered, and any mixing of its elements on one kind of site, as in a solid solution, would usually lower the conductivity, and greatly if their masses differ widely.", "An element's sites are numbered in the order in which the structure lists them.", "Wavevectors q are in the reciprocal axes of the conventional cell.", "The remaining notes are on the crystal's structure and ground state.", "The gap in r²SCAN+rVV10 is typically 20 to 30% too narrow, by our tests."], "caution": "Some of these results are doubtful; see the notes after them.", "structure": {"cell": {"a": 5.7, "b": 6.488, "c": 11.863}, "sites": [["N", "4c", 0.2324, 0.25, 0.1041], ["H", "4c", 0.0561, 0.25, 0.0833], ["H", "4c", 0.334, 0.25, 0.0323], ["H", "8d", 0.2334, 0.6225, 0.6541], ["H", "8d", 0.2384, 0.5279, 0.8338], ["Al", "4c", 0.484, 0.25, 0.7504], ["C", "4c", 0.2375, 0.25, 0.5387], ["O", "4c", 0.0373, 0.25, 0.5911], ["O", "4c", 0.2424, 0.25, 0.4317], ["O", "4c", 0.4313, 0.25, 0.5945], ["O", "8d", 0.2337, 0.058, 0.7664]], "relaxed_in": "r²SCAN+rVV10", "starting_structure": "a calculated one from the Materials Cloud three-dimensional crystals database, as copied in the data set Massive Atomic Diversity"}, "values": {"conductivity_W_per_m_K": null}, "ground_state": {"method": "r²SCAN+rVV10", "program": "dft", "energy_above_hull_meV_per_atom": 0, "magnetic_order": "none"}, "notes_on_the_results": {"notes": ["The conductivity isn't settled, since the calculation gives its phonons a mean width of 8.3% of their frequencies, which is too wide for the method, whose limit is 8%. That width may be the method's error, since the crystal has stiff bonds, with phonons up to 3584 cm⁻¹, and where such bonds swing, as in a molecular ion, this method can overstate four-phonon scattering. Without four-phonon scattering, whose calculated rates are unsure once they are so high, the mean width would be 2.0%. The fitted force constants give no imaginary phonon.", "The mesh of phonons is too coarse for it. The solution itself came to 3.39 W/(m K), as a mean over directions. That and the figures below may be far off, and count as no values. In our tests, crystals that were too anharmonic mostly came out at 0.4 to 0.9 times their measured conductivities, but CuI at 4 times. The force constants were fitted to the forces in 36 randomly displaced supercells, with Born charges found by perturbation theory with r²SCAN.", "By direction, the solution came to 6.24 W/(m K) along a, 1.80 along b and 2.13 along c. The lowest isn't settled, since much of it is tunnelling between modes, which this method overestimates across weakly bound layers or chains. The middle principal value, 2.13, may be too high, since 32% of it is tunnelling between modes, which this method overestimates across weakly bound chains or molecules.", "The heat capacity is 2.39 MJ/(m³ K). In displacements as large as classical thermal motion's, the cubic forces are 14% of the harmonic ones. The strongest bonds set that figure, which says little of a loosely held atom. Over all the modes, most of which carry little heat, the phonons' widths are on average 8.3% of their frequencies, and would be 2.0% without four-phonon scattering. Four-phonon collisions make 28% of the scattering of those that carry the heat.", "Half of the heat is carried by phonons below 97 cm⁻¹, and nine tenths below 246, in a spectrum that reaches 3584 and whose widest gap runs from 1763 to 3116. Half is carried by free paths of over 14 nm, in modes that hold 1.4% of the heat capacity. Half is carried by phonons that are faster than 3.1 km/s, and half by those that live longer than 3.1 ps. These medians follow whichever modes still carry the heat, so more scattering can raise them.", "By frequency, in steps of 50 cm⁻¹ from zero, the shares of the heat are 29, 22, 34, 3, 2, 1, 1 and 2%, with 4% above 400. By branch, counted from the lowest at each wavevector, the first 6 carry 26, 11, 8, 4, 12 and 11%, and the other 162 together 28%.", "These are the 8 modes with the largest shares of the heat on this mesh of 75 wavevectors, each with its number of equivalent wavevectors, its frequency, speed and lifetime, and their joint share: branch 5 at q = (1/5, 0, 0), ×2, 100 cm⁻¹, 7.4 km/s, 5.2 ps, 5.5%; branch 6 at q = (1/5, 1/5, 0), ×4, 102 cm⁻¹, 7.1 km/s, 3.0 ps, 4.6%; branch 1 at q = (1/5, 1/5, 1/3), ×8, 48 cm⁻¹, 3.1 km/s, 7.6 ps, 3.9%; branch 1 at q = (0, 1/5, 1/3), ×4, 32 cm⁻¹, 2.4 km/s, 23 ps, 3.5%; branch 7 at q = (1/5, 1/5, 1/3), ×8, 112 cm⁻¹, 4.7 km/s, 3.1 ps, 3.5%; branch 1 at q = (1/5, 0, 0), ×2, 27 cm⁻¹, 2.6 km/s, 26 ps, 3.5%; branch 1 at q = (1/5, 0, 1/3), ×4, 33 cm⁻¹, 2.6 km/s, 12 ps, 2.5%; branch 3 at q = (0, 1/5, 0), ×2, 46 cm⁻¹, 4.0 km/s, 9.6 ps, 2.5%. The modes nearest Γ also stand for the longer waves that the mesh misses, so their shares, and those of the lowest frequencies, depend on the mesh. The four-phonon rates are sampled at random, so the lifetime and share of a mode that is scattered mostly that way can be far off.", "It would be 48% higher without four-phonon scattering, 1% higher with one isotope of each element, and 1% lower by relaxation times, which treat every collision as resisting the flow. Tunnelling between modes gives 19% of it, or 0.63 W/(m K), which is left out of the shares of the heat above. Our own correction for the longest sound waves, which phono3py's mesh samples poorly, gives 15% of the conductivity. In grains of 100 nm, whose walls scatter every phonon, it is 2.91 W/(m K), or 86% as much. That includes 0.63 W/(m K) of tunnelling, which was calculated again with the walls' scattering added to the modes' widths. Of the heat in those grains, tunnelling aside, half is carried below 100 cm⁻¹ and nine tenths below 290, and the lowest three branches carry 42%. Tunnelling isn't calculated again for the mean values without four-phonon scattering and with one isotope of each element, but is held at 0.63 W/(m K).", "By the fitted force constants, the lowest optical mode at Γ is 38 cm⁻¹, moving the atoms mostly along b, with 58% of its kinetic energy on O (28% on O4 and 14% on O3) and 26% on Al; and the lowest mode of the waves that double the cell, at q = (0, 0, 1/2), is 25 cm⁻¹, moving the atoms mostly along b, with 58% of its kinetic energy on O (25% on O4 and 12% on O3) and 22% on Al. Under 40 cm⁻¹ the fit can be off by tens of cm⁻¹, and can hide a weak instability. A mode can be low because its atoms are heavy, so these shares needn't show which atom is held most loosely.", "At 300 K its phonons are strongly damped. Heat then also shifts their frequencies, which is left out, and can change the value by a third or more. The widths and the four-phonon share may be too high, and the conductivity too low, since the crystal has stiff bonds, with phonons up to 3584 cm⁻¹, and where such bonds swing, as in a molecular ion, this method can overstate four-phonon scattering. Hydrogen's zero-point motion is large, and its effect on the force constants is left out. In our test, r²SCAN gave LiH 1.5 times its measured conductivity, and NaH 3 times a pressed pellet's.", "A separate calculation of its harmonic spectrum, by frozen waves, found no imaginary mode at its own wavevectors."]}, "run_times": {"this_property": ["Drawing of randomly displaced supercells: 6 s on 4 vCPUs (AMD EPYC).", "r²SCAN+rVV10 single point, 40 runs: from 5 s (168 atoms, 2 k-points) to 42 s (280 atoms, 6 k-points) on 16 vCPUs, summing to 11 min.", "r²SCAN DFPT permittivity and Born charges with their ground state (56 atoms, 24 k-points, further k-points of its own for the field's response): 18 s on 16 vCPUs (AMD EPYC).", "phono3py and FourPhonon, phonon Boltzmann transport with three-phonon scattering and randomly sampled four-phonon processes, after a fit of force constants to given forces (56 atoms, 75 three-phonon q-points): 16 min on 16 vCPUs (AMD EPYC).", "Together these used 7.1 vCPU-hours."]}}